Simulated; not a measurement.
{"step": "Mo(OH)* → Mo* + OH*", "face": "hexagonal MoSi₂(10-11)", "about": "Part of a network of reactions for the thermal atomic layer deposition of MoSi2 on itself. The slab was cut from the crystal at rev-vdW-DF2's lattice (a = 4.612, c = 6.600 Å), and is 6.8 Å thick, with its lowest 45% of atoms held and Si outermost. In rev-vdW-DF2 it had the lowest surface energy, by only 0.7%, of 24 endings of 6 low-index faces that aren't polar, each in its smallest cell, at chemical potentials midway between those of the film's equilibria with its two neighbouring solids. In rev-vdW-DF2's tests of this slab with Cl, CO and an adatom, a finer k-mesh than the energies' moved an energy of adsorption by up to 0.02 eV (1.5%), a wider cell (where the site was the same) by 0.02 eV (1.3%), and more held layers by 0.03 eV (2.0%), where the percentages are of those energies' mean size. The solid MoSi2 of a cycle's reactions is the usual form, against which this one's static energy is +0.028 eV an atom in rev-vdW-DF2. The film is taken to be this form of the crystal, though it may grow in another, or be amorphous.", "method": "Plane-wave PAW DFT in our DFT code. rev-vdW-DF2 made the structures and vibrations, from starts that learned potentials proposed, and r²SCAN+rVV10, optB88-vdW and RPBE are single points on those structures. optB88-vdW is close kin to rev-vdW-DF2, so their agreement shows little, and RPBE has no dispersion, so it binds large fragments too weakly. A star marks what is adsorbed. Each fragment is alone in its cell on a clean face, where a film that grows is crowded and rough. Energies are electronic, with no zero-point energy unless they say so. The slab is Mo18Si42, with its lowest 27 atoms held, in a cell of 1.07 nm² by 22.5 Å, with a dipole correction. Its k-mesh is 2×2 shifted for structures and 3×3 for energies, which are extrapolated from a Gaussian smearing of 0.2 eV. Each energy had a search for lower electronic states. rev-vdW-DF2's also tested for a magnet, and the other methods have spin only where it found one. Wavenumbers are with the slab held still, so by the reduced mass the stretch of a bond to one of its atoms is too low, by up to about half where that atom is much the lighter. Reactants and products are each at their lowest found, and apart, from runs that aren't among those timed here. Atoms count as bonded within 1.22 times the sum of their covalent radii plus 0.1 Å, and hollows of different stacking aren't told apart.", "search": "The learned potential PET-MAD began 18 scans and 40 guesses with the bonds half made, and refined the lowest, which it also tried at 24 other places. Another learned potential climbed from 32 copies of the lowest tops. DFT tried 3 of the lowest paths, and a lower one may exist. Moves between sites and conformers are taken to be faster than the step. One calculator jumped between all these structures, which is the likely cause of any warning on its trajectory's energy.", "known_errors": ["Against 15 barriers of small molecules on Ru, Rh, Ir and NiAl, derived from measurements (three are those of functionals that match molecular beams, one of them RPBE), the mean absolute error was 0.41 eV (46% of the mean size) in rev-vdW-DF2, 0.50 (55%) in r²SCAN+rVV10, 0.35 (39%) in optB88-vdW and 0.16 (18%) in RPBE. On average rev-vdW-DF2 put the 7 from the gas 0.56 eV (77%) too low, the 5 splittings on the surface 0.29 eV (31%) too low and the 3 recombinations 0.28 eV (22%) too high. In rev-vdW-DF2, 29 differences between them of over 0.2 eV (0.87 on average) were 58% off, and 86% had the right sign. So rev-vdW-DF2 missed our pass mark (0.2 eV and 25%, with differences under 50% off and 85% right in sign). RPBE met it. Trends between faces are barely tested. No measured case had a halogen, a precursor or a large ligand, or was on Mo or a silicide.", "In all 26 whole reactions that were checked against tabulated enthalpies (of metal halides, carbonyls and RuO₄), all four methods put the way from the gaseous precursor to the film too far uphill, by a mean 1.6 to 1.9 eV a molecule (47% to 57% of the mean size). Their spread doesn't show this error, and how it's shared among the steps is unknown.", "A random 162 steps were searched again on PET-MAD alone, about three times as hard and from another seed. In rev-vdW-DF2 its top was over 0.1 eV lower (about 14% of a typical barrier) in 24, and that much higher in 11. Only 10 of the lower ones were converged saddles that lead to the products, and those were at most 0.5 eV lower.", "As a test of the program alone, VASP made r²SCAN+rVV10 single points on the same structures for 1099 steps of smaller fragments without spin. Its barriers differed from our DFT code's by a mean 0.004 eV (0.6% of their mean size), and by at most 0.03."], "outcome": "The top is a saddle that was converged on DFT's forces, with a negative curvature along its mode. DFT relaxations from its two sides gave the structures before and after it. Those could stop at 0.05 eV/Å, so either may be a shelf and no true minimum.", "top_above_the_reactants_eV": {"rev-vdW-DF2": 0.72, "r²SCAN+rVV10": 0.87, "optB88-vdW": 0.62, "RPBE": 1.03, "range": "0.41 eV, 51% of their mean size (0.25 eV without RPBE)"}, "reaction_energy_eV": {"rev-vdW-DF2": 0.34, "r²SCAN+rVV10": 0.48, "optB88-vdW": 0.27, "RPBE": 0.6, "range": "0.33 eV, 78% of their mean size (0.21 eV without RPBE)", "signs": "agree"}, "rates": {"about": "By transition-state theory, at kT/h over the highest in free energy of the top and the two sides, with no tunnelling, diffusion or count of equivalent paths. Where two fragments meet, a constant is per site, and is to be multiplied by both coverages. The adsorbate's atoms vibrate harmonically on a rigid slab, with imaginary modes and those under 50 cm⁻¹ raised to that, which understates the entropy of what is loosely bound.", "°C": [200, 300, 400], "forward": {"rev-vdW-DF2_zero_point_change_to_the_top_eV": 0.02, "rev-vdW-DF2_prefactor_over_the_top_at_300_°C_per_s": "7.0e+11", "log10_rate_constant_per_s": {"rev-vdW-DF2": [3.9, 5.3, 6.2], "r²SCAN+rVV10": [2.4, 4.0, 5.1], "optB88-vdW": [5.0, 6.2, 7.0], "RPBE": [0.7, 2.6, 4.0], "range": [4.3, 3.6, 3.0], "range_without_RPBE": [2.6, 2.2, 1.9]}}, "backward": {"rev-vdW-DF2_zero_point_change_to_the_top_eV": -0.01, "rev-vdW-DF2_prefactor_over_the_top_at_300_°C_per_s": "3.0e+12", "log10_rate_constant_per_s": {"rev-vdW-DF2": [8.5, 9.2, 9.7], "r²SCAN+rVV10": [8.4, 9.1, 9.6], "optB88-vdW": [8.8, 9.5, 9.9], "RPBE": [8.0, 8.8, 9.4], "range": [0.8, 0.7, 0.5], "range_without_RPBE": [0.4, 0.4, 0.3]}}}, "in_rev-vdW-DF2": {"apart": {"Mo(OH)*": "Mo to 1 Mo and 3 Si", "Mo*": "Mo to 2 Mo and 4 Si", "OH*": "O to 1 Mo and 1 Si"}, "along_the_path": {"before": {"eV_against_the_top_on_the_structures_mesh": -0.11, "parting_Mo1–O2_Å": 2.27, "bonded": "Mo to 2 Mo and 3 Si; O to 1 Mo and 1 Si"}, "top": {"eV_against_the_top_on_the_structures_mesh": 0.0, "parting_Mo1–O2_Å": 2.41, "bonded": "Mo to 2 Mo and 3 Si; O to 1 Mo and 1 Si"}, "after": {"eV_against_the_top_on_the_structures_mesh": -0.16, "parting_Mo1–O2_Å": 3.35, "bonded": "Mo to 1 Mo and 4 Si; O to 1 Mo and 1 Si"}}, "at_the_top": {"bonds_to_the_slab_Å": {"Mo1–Mo(s)": [2.29, 3.17], "Mo1–Si(s)": [2.54, 2.57, 2.64], "O2–Si(s)": [1.87], "O2–Mo(s)": [2.39]}, "own_bonds_Å": {"Mo1–O2": 2.41, "O2–H3": 0.98}, "bader_charge_e": -0.37, "bader_charges_e": {"Mo1": 0.4, "O2": -1.34, "H3": 0.58}, "work_function_eV": {"clean": 5.07, "with_it": 4.41}, "d_band_centre_of_the_bonded_atoms_when_clean_eV": -0.19, "largest_move_of_a_slab_atom_Å": 0.59, "wavenumbers_cm-1": "60 149 220 239 260 371 503 894 3573", "structure_Å": "Mo1 0.00 0.00 0.48; O2 -1.98 1.35 0.75; H3 -1.99 2.06 1.42; Mo(s) 0.27 -0.35 -1.77; Mo(s) -1.10 2.47 -1.17; Si(s) 1.38 1.99 -0.37; Si(s) -1.87 -1.64 -0.43; Si(s) 2.46 -0.61 0.27; Si(s) -3.70 0.94 0.13"}}, "doubts": ["Some of these results are doubtful; see the notes after them."], "notes_on_the_results": {"doubts": ["On a rigid slab the saddle has no imaginary mode, so its lowest one is left out of the rates."]}, "run_times": ["a search for a fragment's poses with the learned potential PET-MAD (63 atoms): 139 s on 16 vCPUs (AMD EPYC).", "a search for a step's saddles with the learned potential PET-MAD (63 atoms): 1,120 s on 16 vCPUs (Intel Xeon).", "rev-vdW-DF2 search for a saddle and its ends in our DFT code, with the learned potential PET-MAD choosing the steps, 2 runs (63 atoms): 213 to 345 s each on 16 vCPUs (AMD EPYC).", "rev-vdW-DF2 relaxation of a slab in our DFT code (60 atoms): 35 s on 16 vCPUs (Intel Xeon).", "rev-vdW-DF2 single point on a slab in our DFT code, with a search for lower electronic states, 3 runs (60 to 63 atoms): 17 to 241 s each on 16 vCPUs (AMD EPYC, Intel Xeon).", "r²SCAN+rVV10 single point on a slab in our DFT code, with a search for lower electronic states, 2 runs (60 to 63 atoms): 58 to 61 s each on 16 vCPUs (AMD EPYC).", "optB88-vdW single point on a slab in our DFT code, with a search for lower electronic states, 2 runs (60 to 63 atoms): 34 to 101 s each on 16 vCPUs (AMD EPYC, Intel Xeon).", "RPBE single point on a slab in our DFT code, with a search for lower electronic states, 2 runs (60 to 63 atoms): 34 to 76 s each on 16 vCPUs (Intel Xeon).", "searches for saddles and their ends with a learned potential, and not DFT (63 atoms): 41 s on one shared H100.", "rev-vdW-DF2 force constants of an adsorbate by finite differences in our DFT code (63 atoms): 157 s on 16 vCPUs (Intel Xeon)."]}